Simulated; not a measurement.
{"formula": "KVOF3", "space_group": "Pnma", "property": "band gap", "method": {"name": "HSE06, without phonons or spin–orbit coupling", "program": "dft", "known_error": "In our tests on seven magnetic oxides of Ti or V, HSE06's gap was 0.9 to 2.2 eV wider than the measured one."}, "notes": ["Excitations within a partly filled d shell can absorb light far below this gap.", "Coordinates of k are in the reciprocal axes of the conventional cell.", "The remaining notes are on the crystal's structure and ground state.", "r²SCAN+U can choose the wrong magnetic order, or give one to a crystal that really has none.", "A U can give moments to a compound with one d electron that really has none, as it does the metal SrVO₃, and VO₂, whose ions really pair."], "values": {"band_gap_eV": 4.37, "gap_type": "direct", "valence_top_at": "zone-boundary point k = (0, 0.5, 0.5)", "conduction_bottom_at": "zone-boundary point k = (0, 0.5, 0.5)", "least_direct_gap_eV": 4.37, "sizes_of_the_largest_moments_within_atomic_spheres_μB": {"V": 0.73, "O": 0.11}}, "structure": {"cell": {"a": 7.185, "b": 7.531, "c": 13.127}, "sites": [["K", "4c", 0.0895, 0.25, 0.1036], ["K", "4c", 0.3259, 0.25, 0.6419], ["V", "8d", 0.135, 0.0038, 0.3953], ["O", "8d", 0.1217, 0.038, 0.2755], ["F", "4c", 0.2, 0.25, 0.4385], ["F", "4c", 0.4304, 0.25, 0.8911], ["F", "8d", 0.1159, 0.0541, 0.9185], ["F", "8d", 0.1229, 0.5372, 0.5615]], "relaxed_in": "r²SCAN+U (U = 1 eV on V)", "starting_structure": "a calculated one from the Materials Project"}, "ground_state": {"method": "r²SCAN+U", "program": "dft", "energy_above_hull_meV_per_atom": 0, "band_gap_eV": 2.54, "magnetic_order": "antiferromagnetic"}, "run_times": {"this_property": ["HSE06 single point with band energies (48 atoms, 18 k-points, bands at 6 k-points, spin-polarised): 86 s on 32 vCPUs (AMD EPYC)."]}}